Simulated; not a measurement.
{"formula": "Ca3CuGa3Si2", "space_group": "P-62m", "property": "electric field gradients and quadrupole couplings", "method": {"name": "r²SCAN", "program": "dft", "known_error": "In our tests on 74 crystals, 83 quadrupole couplings of various elements lay typically 10% from the measured ones, and within 25% four times in five, though small ones can be far off."}, "notes": ["The gradients are for atoms at rest. Vzz is the tensor's principal value of largest size. A coupling is the size of eQVzz/h, for the isotope's tabulated quadrupole moment Q (Stone, IAEA, INDC(NDS)-0833, 2021)."], "caution": "Some of these results are doubtful; see the notes after them.", "structure": {"cell": {"a": 6.891, "c": 4.309}, "sites": [["Ca", "3f", 0.4171, 0, 0], ["Cu", "1a", 0, 0, 0], ["Ga", "3g", 0.7601, 0, 0.5], ["Si", "2d", "1/3", "2/3", 0.5]], "relaxed_in": "r²SCAN", "starting_structure": "a guess, made by putting other elements into a known structure and scaling its cell"}, "values": {"sites": {"Ca": {"Vzz_1e21_V_per_m2": -1.11, "asymmetry": 0.82, "isotope": "43Ca", "quadrupole_coupling_size_MHz": 1.1, "highest_NQR_line_MHz": 0.218}, "Cu": {"Vzz_1e21_V_per_m2": 0.85, "asymmetry": 0.0, "Vzz_axis": "along c", "isotope": "63Cu", "quadrupole_coupling_size_MHz": 4.51, "highest_NQR_line_MHz": 2.25}, "Ga": {"Vzz_1e21_V_per_m2": -4.52, "asymmetry": 0.15, "isotope": "69Ga", "quadrupole_coupling_size_MHz": 18.7, "highest_NQR_line_MHz": 9.37}, "Si": {"Vzz_1e21_V_per_m2": -6.04, "asymmetry": 0.0}}}, "ground_state": {"method": "r²SCAN", "program": "dft", "energy_above_hull_meV_per_atom": 109, "magnetic_order": "none"}, "notes_on_the_results": {"notes": ["By Löwdin's projections, Cu's d orbitals hold 9.69 electrons, and dxy + dx²−y² − (dxz + dyz)/2 − dz² is +0.06, with z along the axis of Vzz. These counts move charge from anions to cations, so they compare only between sites with like neighbours, and to about 0.03 electron. A positive imbalance makes Vzz more positive, but uneven p orbitals, which aren't counted, often outweigh it.", "At Ca, Ga and Si, a coarser mesh of k-points may change the gradient by up to a quarter, or by 0.04 × 10²¹ V/m² where it is small.", "Where the asymmetry is near 1, Vzz's sign and axis say little."]}, "run_times": {"this_property": ["r²SCAN single point with electric field gradients (9 atoms, 2,736 k-points): 19 s on 16 vCPUs (AMD EPYC).", "r²SCAN single point with electric field gradients (9 atoms, 1,215 k-points): 32 s on 4 vCPUs (AMD EPYC).", "r²SCAN single point (9 atoms, 588 k-points): 24 s on 4 vCPUs (AMD EPYC).", "Together these used 8.8 vCPU-minutes."]}}